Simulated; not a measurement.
{"material": "amorphous Lu₀.₆Y₀.₄O₁.₂₉N₀.₁₄ on 4H-SiC", "family": "amorphous insulators on GaN and silicon carbide", "design": {"channel": "4H-SiC", "host": "Lu", "guest": "Y", "share": 0.4, "nitrogen": 0.1}, "what": "one periodic stack of partly crystallised Lu₀.₆Y₀.₄O₁.₂₉N₀.₁₄ and 4H-SiC(0001), with two interfaces", "formula": "Lu23Y15C120H24N6O60Si120", "method": "Quenched from the melt with the learned potential PET-MAD, and partly relaxed in r²SCAN with the channel's inner planes held. The barriers use this stack's line-up, HSE06 edges for the channel, and dielectric-dependent PBE0 edges for the vibrating glass. The channel is two mirrored halves, whose backs are capped with hydrogen and face each other across a gap.", "check_against_measurements": {"summary": "Barriers for holes were compared with 18 photoemission values from three groups, mostly of simple oxides on GaN. A change of insulator within one group's values was 0.63 eV off, against 1.03 eV for predicting no change, but among the metal oxides alone it was hardly better than predicting no change. Barriers for electrons failed the same check (1.6 eV off, no better than no change), and oxynitrides, the interface's own dipole and the other properties are unchecked.", "properties": {"barrier for holes": {"bar": "missed, with an error in a change of 0.63 eV, where 0.5 was allowed and predicting no change gives 1.03", "least_change_taken_as_resolved": "0.65 eV"}}, "failed": {"barrier for electrons": "an error in a change of 1.63 eV, against a bar of 0.50 and 1.60 for predicting no change"}}, "known_limit": "Against 12 measured cases on GaN and SiC, ten of this method's conduction edges were within about 0.8 eV, as often high as low. MgO's was about 3 eV too low, and that of an oxide of Al and Ti 1.5 eV too high. So a change in the barrier for electrons between insulators was no better than predicting none.", "caveats": ["By our own rule, a cell is partly crystallised if its cations' strongest Bragg peak is over half a perfect crystal's. Glassy ones have 0.15 to 0.4 of it, and some lie between.", "The hybrid's gaps of these glasses can miss those of real films by about 2 eV either way. Silica's is 9.9 eV against a measured 8.9 (Afanas'ev and Stesmans, 2000), and MgO's barriers on GaN are 2.3 eV for holes and 0.1 for electrons, against a measured 1.2 and 2.8 (Supardan and colleagues, 2019)."], "quench_ps": 13.8, "partly_crystallised": true, "strongest_bragg_peak_of_the_cations": 0.586, "barriers_ev": {"electrons": 0.214, "holes": 1.09}, "r2scan_gap_at_one_k_point_ev": 0.987, "largest_force_left_ev_angstrom": 0.159, "structure_from_learned_potential": {"lattice_angstrom": [[9.228, 5.328, 0.0], [-9.228, 5.328, 0.0], [0.0, 0.0, 44.717]], "sites_fractional": [["Si", 0.0045, 0.495, 0.6135], ["Si", 0.153, 0.821, 0.6133], ["Si", 0.0075, 0.0017, 0.6101], ["Si", 0.1724, 0.3302, 0.6133], ["Si", 0.3313, 0.6659, 0.6119], ["Si", 0.3422, 0.1685, 0.6122], ["Si", 0.5026, 0.4986, 0.613], ["Si", 0.6675, 0.8329, 0.6138], ["Si", 0.4957, 0.9965, 0.614], ["Si", 0.6739, 0.3389, 0.6139], ["Si", 0.8383, 0.67, 0.6109], ["Si", 0.8335, 0.1627, 0.6151], ["C", 0.1653, 0.6618, 0.5978], ["C", 0.3289, 0.9939, 0.5996], ["C", 0.1744, 0.1684, 0.5976], ["C", 0.3359, 0.4996, 0.599], ["C", 0.5016, 0.8332, 0.5991], ["C", 0.5069, 0.3358, 0.5983], ["C", 0.667, 0.6668, 0.5992], ["C", 0.8346, 0.9989, 0.5993], ["C", 0.667, 0.166, 0.6007], ["C", 0.84, 0.5017, 0.5989], ["C", 0.9988, 0.8335, 0.5963], ["C", 0.0015, 0.3275, 0.5996], ["Si", 0.1661, 0.6656, 0.5563], ["Si", 0.3323, 0.9985, 0.5571], ["Si", 0.1683, 0.1674, 0.5561], ["Si", 0.3334, 0.4996, 0.5568], ["Si", 0.5003, 0.8336, 0.5568], ["Si", 0.5013, 0.3338, 0.5565], ["Si", 0.6669, 0.6669, 0.5566], ["Si", 0.833, 0.0, 0.5569], ["Si", 0.6667, 0.1666, 0.5575], ["Si", 0.8347, 0.5008, 0.5566], ["Si", 0.9998, 0.8331, 0.5554], ["Si", 0.0001, 0.3321, 0.5571], ["C", 0.1667, 0.5, 0.5426], ["C", 0.3333, 0.8333, 0.5426], ["C", 0.1667, 1.0, 0.5426], ["C", 0.3333, 0.3333, 0.5426], ["C", 0.5, 0.6667, 0.5426], ["C", 0.5, 0.1667, 0.5426], ["C", 0.6667, 0.5, 0.5426], ["C", 0.8333, 0.8333, 0.5426], ["C", 0.6667, 1.0, 0.5426], ["C", 0.8333, 0.3333, 0.5426], ["C", 0.0, 0.6667, 0.5426], ["C", 0.0, 0.1667, 0.5426], ["Si", 0.1667, 0.5, 0.5002], ["Si", 0.3333, 0.8333, 0.5002], ["Si", 0.1667, 1.0, 0.5002], ["Si", 0.3333, 0.3333, 0.5002], ["Si", 0.5, 0.6667, 0.5002], ["Si", 0.5, 0.1667, 0.5002], ["Si", 0.6667, 0.5, 0.5002], ["Si", 0.8333, 0.8333, 0.5002], ["Si", 0.6667, 1.0, 0.5002], ["Si", 0.8333, 0.3333, 0.5002], ["Si", 0.0, 0.6667, 0.5002], ["Si", 0.0, 0.1667, 0.5002], ["C", 0.1667, 0.6667, 0.4861], ["C", 0.3333, 0.0, 0.4861], ["C", 0.1667, 0.1667, 0.4861], ["C", 0.3333, 0.5, 0.4861], ["C", 0.5, 0.8333, 0.4861], ["C", 0.5, 0.3333, 0.4861], ["C", 0.6667, 0.6667, 0.4861], ["C", 0.8333, 0.0, 0.4861], ["C", 0.6667, 0.1667, 0.4861], ["C", 0.8333, 0.5, 0.4861], ["C", 0.0, 0.8333, 0.4861], ["C", 0.0, 0.3333, 0.4861], ["Si", 0.1667, 0.6667, 0.4439], ["Si", 0.3333, 0.0, 0.4439], ["Si", 0.1667, 0.1667, 0.4439], ["Si", 0.3333, 0.5, 0.4439], ["Si", 0.5, 0.8333, 0.4439], ["Si", 0.5, 0.3333, 0.4439], ["Si", 0.6667, 0.6667, 0.4439], ["Si", 0.8333, 0.0, 0.4439], ["Si", 0.6667, 0.1667, 0.4439], ["Si", 0.8333, 0.5, 0.4439], ["Si", 0.0, 0.8333, 0.4439], ["Si", 0.0, 0.3333, 0.4439], ["C", 1.0, 0.5, 0.43], ["C", 0.1667, 0.8333, 0.43], ["C", 0.0, 0.0, 0.43], ["C", 0.1667, 0.3333, 0.43], ["C", 0.3333, 0.6667, 0.43], ["C", 0.3333, 0.1667, 0.43], ["C", 0.5, 0.5, 0.43], ["C", 0.6667, 0.8333, 0.43], ["C", 0.5, 1.0, 0.43], ["C", 0.6667, 0.3333, 0.43], ["C", 0.8333, 0.6667, 0.43], ["C", 0.8333, 0.1667, 0.43], ["Si", 1.0, 0.5, 0.3876], ["Si", 0.1667, 0.8333, 0.3876], ["Si", 0.0, 0.0, 0.3876], ["Si", 0.1667, 0.3333, 0.3876], ["Si", 0.3333, 0.6667, 0.3876], ["Si", 0.3333, 0.1667, 0.3876], ["Si", 0.5, 0.5, 0.3876], ["Si", 0.6667, 0.8333, 0.3876], ["Si", 0.5, 1.0, 0.3876], ["Si", 0.6667, 0.3333, 0.3876], ["Si", 0.8333, 0.6667, 0.3876], ["Si", 0.8333, 0.1667, 0.3876], ["C", 0.1667, 0.6667, 0.3735], ["C", 0.3333, 0.0, 0.3735], ["C", 0.1667, 0.1667, 0.3735], ["C", 0.3333, 0.5, 0.3735], ["C", 0.5, 0.8333, 0.3735], ["C", 0.5, 0.3333, 0.3735], ["C", 0.6667, 0.6667, 0.3735], ["C", 0.8333, 0.0, 0.3735], ["C", 0.6667, 0.1667, 0.3735], ["C", 0.8333, 0.5, 0.3735], ["C", 0.0, 0.8333, 0.3735], ["C", 0.0, 0.3333, 0.3735], ["H", 0.1667, 0.6667, 0.3496], ["H", 0.3333, 0.0, 0.3496], ["H", 0.1667, 0.1667, 0.3496], ["H", 0.3333, 0.5, 0.3496], ["H", 0.5, 0.8333, 0.3496], ["H", 0.5, 0.3333, 0.3496], ["H", 0.6667, 0.6667, 0.3496], ["H", 0.8333, 0.0, 0.3496], ["H", 0.6667, 0.1667, 0.3496], ["H", 0.8333, 0.5, 0.3496], ["H", 0.0, 0.8333, 0.3496], ["H", 0.0, 0.3333, 0.3496], ["Si", 0.9953, 0.5039, 0.0], ["Si", 0.1674, 0.8328, 0.9982], ["Si", 0.9965, 0.0034, 0.9992], ["Si", 0.1635, 0.3364, 0.0006], ["Si", 0.3335, 0.6667, 0.9987], ["Si", 0.3271, 0.1685, 0.9992], ["Si", 0.4943, 0.5003, 0.9989], ["Si", 0.669, 0.8437, 0.0011], ["Si", 0.5012, 0.0039, 0.9986], ["Si", 0.6638, 0.3394, 0.0003], ["Si", 0.8303, 0.6718, 0.9989], ["Si", 0.8353, 0.1726, 0.0013], ["C", 0.1665, 0.6677, 0.0131], ["C", 0.3328, 0.0026, 0.0124], ["C", 0.1635, 0.1688, 0.014], ["C", 0.3317, 0.5016, 0.014], ["C", 0.4983, 0.837, 0.0135], ["C", 0.4948, 0.3344, 0.0136], ["C", 0.6631, 0.6699, 0.0129], ["C", 0.8342, 0.0056, 0.0152], ["C", 0.6652, 0.1706, 0.0134], ["C", 0.8304, 0.5053, 0.0141], ["C", 0.0003, 0.8356, 0.0126], ["C", 0.9993, 0.3393, 0.0146], ["Si", 0.1667, 0.6669, 0.0558], ["Si", 0.3333, 0.0003, 0.0557], ["Si", 0.1662, 0.1668, 0.0562], ["Si", 0.3333, 0.5004, 0.0562], ["Si", 0.4994, 0.834, 0.0561], ["Si", 0.4987, 0.3335, 0.0561], ["Si", 0.6659, 0.6669, 0.0559], ["Si", 0.8338, 0.0009, 0.0568], ["Si", 0.666, 0.167, 0.0561], ["Si", 0.833, 0.5012, 0.0563], ["Si", 0.0002, 0.8335, 0.0556], ["Si", 0.0001, 0.3346, 0.0566], ["C", 0.1667, 0.5, 0.0703], ["C", 0.3333, 0.8333, 0.0703], ["C", 0.1667, 1.0, 0.0703], ["C", 0.3333, 0.3333, 0.0703], ["C", 0.5, 0.6667, 0.0703], ["C", 0.5, 0.1667, 0.0703], ["C", 0.6667, 0.5, 0.0703], ["C", 0.8333, 0.8333, 0.0703], ["C", 0.6667, 1.0, 0.0703], ["C", 0.8333, 0.3333, 0.0703], ["C", 0.0, 0.6667, 0.0703], ["C", 0.0, 0.1667, 0.0703], ["Si", 0.1667, 0.5, 0.1126], ["Si", 0.3333, 0.8333, 0.1126], ["Si", 0.1667, 1.0, 0.1126], ["Si", 0.3333, 0.3333, 0.1126], ["Si", 0.5, 0.6667, 0.1126], ["Si", 0.5, 0.1667, 0.1126], ["Si", 0.6667, 0.5, 0.1126], ["Si", 0.8333, 0.8333, 0.1126], ["Si", 0.6667, 1.0, 0.1126], ["Si", 0.8333, 0.3333, 0.1126], ["Si", 0.0, 0.6667, 0.1126], ["Si", 0.0, 0.1667, 0.1126], ["C", 0.1667, 0.6667, 0.1267], ["C", 0.3333, 0.0, 0.1267], ["C", 0.1667, 0.1667, 0.1267], ["C", 0.3333, 0.5, 0.1267], ["C", 0.5, 0.8333, 0.1267], ["C", 0.5, 0.3333, 0.1267], ["C", 0.6667, 0.6667, 0.1267], ["C", 0.8333, 0.0, 0.1267], ["C", 0.6667, 0.1667, 0.1267], ["C", 0.8333, 0.5, 0.1267], ["C", 0.0, 0.8333, 0.1267], ["C", 0.0, 0.3333, 0.1267], ["Si", 0.1667, 0.6667, 0.1689], ["Si", 0.3333, 0.0, 0.1689], ["Si", 0.1667, 0.1667, 0.1689], ["Si", 0.3333, 0.5, 0.1689], ["Si", 0.5, 0.8333, 0.1689], ["Si", 0.5, 0.3333, 0.1689], ["Si", 0.6667, 0.6667, 0.1689], ["Si", 0.8333, 0.0, 0.1689], ["Si", 0.6667, 0.1667, 0.1689], ["Si", 0.8333, 0.5, 0.1689], ["Si", 0.0, 0.8333, 0.1689], ["Si", 0.0, 0.3333, 0.1689], ["C", 1.0, 0.5, 0.1829], ["C", 0.1667, 0.8333, 0.1829], ["C", 0.0, 0.0, 0.1829], ["C", 0.1667, 0.3333, 0.1829], ["C", 0.3333, 0.6667, 0.1829], ["C", 0.3333, 0.1667, 0.1829], ["C", 0.5, 0.5, 0.1829], ["C", 0.6667, 0.8333, 0.1829], ["C", 0.5, 1.0, 0.1829], ["C", 0.6667, 0.3333, 0.1829], ["C", 0.8333, 0.6667, 0.1829], ["C", 0.8333, 0.1667, 0.1829], ["Si", 1.0, 0.5, 0.2252], ["Si", 0.1667, 0.8333, 0.2252], ["Si", 0.0, 0.0, 0.2252], ["Si", 0.1667, 0.3333, 0.2252], ["Si", 0.3333, 0.6667, 0.2252], ["Si", 0.3333, 0.1667, 0.2252], ["Si", 0.5, 0.5, 0.2252], ["Si", 0.6667, 0.8333, 0.2252], ["Si", 0.5, 1.0, 0.2252], ["Si", 0.6667, 0.3333, 0.2252], ["Si", 0.8333, 0.6667, 0.2252], ["Si", 0.8333, 0.1667, 0.2252], ["C", 0.1667, 0.6667, 0.2393], ["C", 0.3333, 0.0, 0.2393], ["C", 0.1667, 0.1667, 0.2393], ["C", 0.3333, 0.5, 0.2393], ["C", 0.5, 0.8333, 0.2393], ["C", 0.5, 0.3333, 0.2393], ["C", 0.6667, 0.6667, 0.2393], ["C", 0.8333, 0.0, 0.2393], ["C", 0.6667, 0.1667, 0.2393], ["C", 0.8333, 0.5, 0.2393], ["C", 0.0, 0.8333, 0.2393], ["C", 0.0, 0.3333, 0.2393], ["H", 0.1667, 0.6667, 0.2633], ["H", 0.3333, 0.0, 0.2633], ["H", 0.1667, 0.1667, 0.2633], ["H", 0.3333, 0.5, 0.2633], ["H", 0.5, 0.8333, 0.2633], ["H", 0.5, 0.3333, 0.2633], ["H", 0.6667, 0.6667, 0.2633], ["H", 0.8333, 0.0, 0.2633], ["H", 0.6667, 0.1667, 0.2633], ["H", 0.8333, 0.5, 0.2633], ["H", 0.0, 0.8333, 0.2633], ["H", 0.0, 0.3333, 0.2633], ["O", 0.9912, 0.0044, 0.9633], ["Y", 0.7831, 0.2897, 0.8734], ["Lu", 0.8208, 0.1588, 0.8142], ["O", 0.0981, 0.638, 0.7081], ["O", 0.4696, 0.3415, 0.9037], ["O", 0.9868, 0.348, 0.8454], ["Y", 0.5584, 0.2516, 0.814], ["O", 0.3824, 0.5744, 0.8565], ["Y", 0.0019, 0.3493, 0.9336], ["O", 0.0063, 0.1085, 0.6978], ["O", 0.3769, 0.2527, 0.709], ["O", 0.281, 0.0014, 0.823], ["O", 0.5111, 0.2724, 0.7649], ["Y", 0.2792, 0.8204, 0.6789], ["O", 0.7514, 0.0114, 0.7761], ["O", 0.2318, 0.441, 0.7102], ["O", 0.3225, 0.6694, 0.648], ["Y", 0.6377, 0.9982, 0.6847], ["N", 0.7808, 0.3261, 0.7936], ["O", 0.845, 0.1803, 0.965], ["O", 0.3426, 0.6669, 0.9623], ["O", 0.3169, 0.1689, 0.9618], ["O", 0.8178, 0.6731, 0.9617], ["Y", 0.5371, 0.8493, 0.7574], ["Lu", 0.8158, 0.508, 0.9333], ["O", 0.9546, 0.8884, 0.7646], ["O", 0.9369, 0.299, 0.7306], ["N", 0.3223, 0.8848, 0.7578], ["O", 0.5772, 0.8307, 0.909], ["O", 0.1212, 0.6827, 0.84], ["Y", 0.0851, 0.7979, 0.7401], ["O", 0.7404, 0.8938, 0.717], ["Y", 0.8589, 0.7066, 0.864], ["Lu", 0.63, 0.6872, 0.9376], ["O", 0.6664, 0.7288, 0.845], ["O", 0.5088, 0.0071, 0.9606], ["Y", 0.115, 0.9625, 0.9319], ["O", 0.8806, 0.1552, 0.8998], ["Lu", 0.9283, 0.5986, 0.6762], ["Y", 0.4124, 0.5941, 0.6826], ["O", 0.9981, 0.47, 0.6499], ["O", 0.4846, 0.4976, 0.9617], ["N", 0.1006, 0.7762, 0.6489], ["Y", 0.7405, 0.3139, 0.7454], ["Lu", 0.3983, 0.0889, 0.7361], ["Y", 0.3739, 0.3838, 0.748], ["Lu", 0.9241, 0.536, 0.8142], ["O", 0.3363, 0.9997, 0.911], ["Y", 0.1295, 0.508, 0.7457], ["O", 0.0454, 0.8387, 0.8895], ["O", 0.1647, 0.1408, 0.9022], ["O", 0.9628, 0.4923, 0.9005], ["Lu", 0.1228, 0.0406, 0.8003], ["O", 0.6577, 0.3519, 0.9641], ["O", 0.695, 0.366, 0.6498], ["O", 0.6821, 0.866, 0.9647], ["O", 0.6979, 0.2377, 0.9173], ["Lu", 0.3496, 0.8191, 0.932], ["O", 0.7157, 0.6119, 0.9031], ["O", 0.9786, 0.5025, 0.9633], ["O", 0.3685, 0.1859, 0.6481], ["O", 0.9037, 0.7268, 0.8159], ["O", 0.0283, 0.005, 0.6458], ["Lu", 0.5348, 0.8334, 0.8603], ["O", 0.8293, 0.1501, 0.6523], ["Lu", 0.2034, 0.1253, 0.6796], ["O", 0.7552, 0.4748, 0.7126], ["O", 0.3215, 0.7715, 0.8837], ["Lu", 0.8657, 0.8968, 0.6776], ["Lu", 0.0464, 0.1874, 0.8708], ["O", 0.1596, 0.3392, 0.9641], ["Lu", 0.7094, 0.0379, 0.9318], ["N", 0.6053, 0.681, 0.7728], ["Lu", 0.1674, 0.5484, 0.8701], ["Lu", 0.7873, 0.8314, 0.8033], ["Lu", 0.2431, 0.9091, 0.8687], ["Lu", 0.7281, 0.6842, 0.7346], ["O", 0.1745, 0.1779, 0.7624], ["O", 0.2841, 0.5006, 0.7747], ["O", 0.062, 0.6326, 0.7754], ["Y", 0.0246, 0.3185, 0.6817], ["O", 0.9114, 0.7633, 0.703], ["O", 0.2223, 0.9634, 0.7048], ["O", 0.4547, 0.7981, 0.7048], ["O", 0.1801, 0.8307, 0.9613], ["O", 0.1825, 0.3229, 0.6498], ["Lu", 0.2648, 0.8048, 0.8025], ["Lu", 0.4411, 0.5781, 0.8091], ["O", 0.46, 0.3881, 0.8238], ["O", 0.5086, 0.5026, 0.6496], ["Lu", 0.5601, 0.3819, 0.6824], ["O", 0.7332, 0.4555, 0.8503], ["N", 0.6357, 0.0897, 0.8441], ["Y", 0.9424, 0.0841, 0.7448], ["O", 0.1757, 0.3957, 0.9006], ["O", 0.5955, 0.1194, 0.7186], ["O", 0.4842, 0.984, 0.6507], ["Lu", 0.2945, 0.3301, 0.9295], ["O", 0.6697, 0.8342, 0.6509], ["Lu", 0.5318, 0.4841, 0.8669], ["O", 0.4505, 0.7894, 0.8097], ["O", 0.5418, 0.5418, 0.7116], ["N", 0.9642, 0.0545, 0.8266], ["Lu", 0.4944, 0.1923, 0.9324]]}, "structure_after_r2scan": {"lattice_angstrom": [[9.228, 5.328, 0.0], [-9.228, 5.328, 0.0], [0.0, 0.0, 44.717]], "sites_fractional": [["Si", 0.0049, 0.4921, 0.6141], ["Si", 0.1449, 0.815, 0.613], ["Si", 0.0064, 0.0024, 0.6103], ["Si", 0.1719, 0.3299, 0.6139], ["Si", 0.3314, 0.6645, 0.6116], ["Si", 0.3406, 0.167, 0.6128], ["Si", 0.5025, 0.4975, 0.6133], ["Si", 0.6686, 0.8317, 0.6139], ["Si", 0.4921, 0.9929, 0.6149], ["Si", 0.6731, 0.3384, 0.6142], ["Si", 0.8477, 0.6701, 0.6083], ["Si", 0.83, 0.1598, 0.6155], ["C", 0.165, 0.6605, 0.598], ["C", 0.3257, 0.9911, 0.6005], ["C", 0.1739, 0.1683, 0.5982], ["C", 0.3362, 0.4988, 0.5992], ["C", 0.502, 0.8319, 0.5995], ["C", 0.5058, 0.3342, 0.5988], ["C", 0.6722, 0.6654, 0.6004], ["C", 0.8338, 0.9981, 0.5994], ["C", 0.6641, 0.1642, 0.6014], ["C", 0.8406, 0.4988, 0.5988], ["C", 0.0003, 0.837, 0.5951], ["C", 0.0003, 0.3251, 0.6], ["Si", 0.1663, 0.6654, 0.5564], ["Si", 0.3314, 0.9977, 0.5574], ["Si", 0.1683, 0.1676, 0.5564], ["Si", 0.3333, 0.4991, 0.5568], ["Si", 0.5006, 0.8338, 0.557], ["Si", 0.5008, 0.3332, 0.5567], ["Si", 0.6679, 0.6667, 0.5566], ["Si", 0.833, 0.0002, 0.5569], ["Si", 0.6658, 0.166, 0.5578], ["Si", 0.8348, 0.4998, 0.5562], ["Si", 0.0002, 0.8342, 0.5544], ["Si", 0.0002, 0.3315, 0.5573], ["C", 0.1667, 0.5, 0.5426], ["C", 0.3333, 0.8333, 0.5426], ["C", 0.1667, 1.0, 0.5426], ["C", 0.3333, 0.3333, 0.5426], ["C", 0.5, 0.6667, 0.5426], ["C", 0.5, 0.1667, 0.5426], ["C", 0.6667, 0.5, 0.5426], ["C", 0.8333, 0.8333, 0.5426], ["C", 0.6667, 1.0, 0.5426], ["C", 0.8333, 0.3333, 0.5426], ["C", 0.0, 0.6667, 0.5426], ["C", 0.0, 0.1667, 0.5426], ["Si", 0.1667, 0.5, 0.5002], ["Si", 0.3333, 0.8333, 0.5002], ["Si", 0.1667, 1.0, 0.5002], ["Si", 0.3333, 0.3333, 0.5002], ["Si", 0.5, 0.6667, 0.5002], ["Si", 0.5, 0.1667, 0.5002], ["Si", 0.6667, 0.5, 0.5002], ["Si", 0.8333, 0.8333, 0.5002], ["Si", 0.6667, 1.0, 0.5002], ["Si", 0.8333, 0.3333, 0.5002], ["Si", 0.0, 0.6667, 0.5002], ["Si", 0.0, 0.1667, 0.5002], ["C", 0.1667, 0.6667, 0.4861], ["C", 0.3333, 0.0, 0.4861], ["C", 0.1667, 0.1667, 0.4861], ["C", 0.3333, 0.5, 0.4861], ["C", 0.5, 0.8333, 0.4861], ["C", 0.5, 0.3333, 0.4861], ["C", 0.6667, 0.6667, 0.4861], ["C", 0.8333, 0.0, 0.4861], ["C", 0.6667, 0.1667, 0.4861], ["C", 0.8333, 0.5, 0.4861], ["C", 0.0, 0.8333, 0.4861], ["C", 0.0, 0.3333, 0.4861], ["Si", 0.1667, 0.6667, 0.4439], ["Si", 0.3333, 0.0, 0.4439], ["Si", 0.1667, 0.1667, 0.4439], ["Si", 0.3333, 0.5, 0.4439], ["Si", 0.5, 0.8333, 0.4439], ["Si", 0.5, 0.3333, 0.4439], ["Si", 0.6667, 0.6667, 0.4439], ["Si", 0.8333, 0.0, 0.4439], ["Si", 0.6667, 0.1667, 0.4439], ["Si", 0.8333, 0.5, 0.4439], ["Si", 0.0, 0.8333, 0.4439], ["Si", 0.0, 0.3333, 0.4439], ["C", 1.0, 0.5, 0.43], ["C", 0.1667, 0.8333, 0.43], ["C", 0.0, 0.0, 0.43], ["C", 0.1667, 0.3333, 0.43], ["C", 0.3333, 0.6667, 0.43], ["C", 0.3333, 0.1667, 0.43], ["C", 0.5, 0.5, 0.43], ["C", 0.6667, 0.8333, 0.43], ["C", 0.5, 1.0, 0.43], ["C", 0.6667, 0.3333, 0.43], ["C", 0.8333, 0.6667, 0.43], ["C", 0.8333, 0.1667, 0.43], ["Si", 1.0, 0.5, 0.3876], ["Si", 0.1667, 0.8333, 0.3876], ["Si", 0.0, 0.0, 0.3876], ["Si", 0.1667, 0.3333, 0.3876], ["Si", 0.3333, 0.6667, 0.3876], ["Si", 0.3333, 0.1667, 0.3876], ["Si", 0.5, 0.5, 0.3876], ["Si", 0.6667, 0.8333, 0.3876], ["Si", 0.5, 1.0, 0.3876], ["Si", 0.6667, 0.3333, 0.3876], ["Si", 0.8333, 0.6667, 0.3876], ["Si", 0.8333, 0.1667, 0.3876], ["C", 0.1667, 0.6667, 0.3735], ["C", 0.3333, 0.0, 0.3735], ["C", 0.1667, 0.1667, 0.3735], ["C", 0.3333, 0.5, 0.3735], ["C", 0.5, 0.8333, 0.3735], ["C", 0.5, 0.3333, 0.3735], ["C", 0.6667, 0.6667, 0.3735], ["C", 0.8333, 0.0, 0.3735], ["C", 0.6667, 0.1667, 0.3735], ["C", 0.8333, 0.5, 0.3735], ["C", 0.0, 0.8333, 0.3735], ["C", 0.0, 0.3333, 0.3735], ["H", 0.1667, 0.6667, 0.3496], ["H", 0.3333, 0.0, 0.3496], ["H", 0.1667, 0.1667, 0.3496], ["H", 0.3333, 0.5, 0.3496], ["H", 0.5, 0.8333, 0.3496], ["H", 0.5, 0.3333, 0.3496], ["H", 0.6667, 0.6667, 0.3496], ["H", 0.8333, 0.0, 0.3496], ["H", 0.6667, 0.1667, 0.3496], ["H", 0.8333, 0.5, 0.3496], ["H", 0.0, 0.8333, 0.3496], ["H", 0.0, 0.3333, 0.3496], ["Si", 0.9948, 0.5017, 0.0002], ["Si", 0.1674, 0.8312, 0.9987], ["Si", 0.9961, 0.0014, 0.9995], ["Si", 0.163, 0.3345, 0.001], ["Si", 0.3318, 0.6645, 0.9994], ["Si", 0.3271, 0.1671, 0.9996], ["Si", 0.4935, 0.4987, 0.9993], ["Si", 0.6681, 0.8405, 0.0014], ["Si", 0.5007, 0.0017, 0.9991], ["Si", 0.663, 0.3373, 0.0007], ["Si", 0.83, 0.6697, 0.9992], ["Si", 0.8344, 0.1697, 0.0018], ["C", 0.1652, 0.6659, 0.0135], ["C", 0.3328, 0.0014, 0.0126], ["C", 0.1632, 0.1672, 0.0141], ["C", 0.3309, 0.4998, 0.0144], ["C", 0.4978, 0.8349, 0.0137], ["C", 0.4946, 0.3331, 0.0139], ["C", 0.6629, 0.6679, 0.0132], ["C", 0.8333, 0.003, 0.0154], ["C", 0.6649, 0.169, 0.0136], ["C", 0.83, 0.5034, 0.0142], ["C", 0.9999, 0.8339, 0.0127], ["C", 0.9986, 0.3372, 0.0148], ["Si", 0.1663, 0.6664, 0.0559], ["Si", 0.3333, 0.0002, 0.0556], ["Si", 0.1661, 0.1666, 0.0562], ["Si", 0.333, 0.5, 0.0563], ["Si", 0.4993, 0.8337, 0.0561], ["Si", 0.4985, 0.3332, 0.0561], ["Si", 0.6658, 0.6665, 0.0559], ["Si", 0.8337, 0.0005, 0.0568], ["Si", 0.6659, 0.1666, 0.0561], ["Si", 0.8329, 0.5009, 0.0563], ["Si", 0.0001, 0.8331, 0.0556], ["Si", 0.0, 0.3343, 0.0566], ["C", 0.1667, 0.5, 0.0703], ["C", 0.3333, 0.8333, 0.0703], ["C", 0.1667, 1.0, 0.0703], ["C", 0.3333, 0.3333, 0.0703], ["C", 0.5, 0.6667, 0.0703], ["C", 0.5, 0.1667, 0.0703], ["C", 0.6667, 0.5, 0.0703], ["C", 0.8333, 0.8333, 0.0703], ["C", 0.6667, 1.0, 0.0703], ["C", 0.8333, 0.3333, 0.0703], ["C", 0.0, 0.6667, 0.0703], ["C", 0.0, 0.1667, 0.0703], ["Si", 0.1667, 0.5, 0.1126], ["Si", 0.3333, 0.8333, 0.1126], ["Si", 0.1667, 1.0, 0.1126], ["Si", 0.3333, 0.3333, 0.1126], ["Si", 0.5, 0.6667, 0.1126], ["Si", 0.5, 0.1667, 0.1126], ["Si", 0.6667, 0.5, 0.1126], ["Si", 0.8333, 0.8333, 0.1126], ["Si", 0.6667, 1.0, 0.1126], ["Si", 0.8333, 0.3333, 0.1126], ["Si", 0.0, 0.6667, 0.1126], ["Si", 0.0, 0.1667, 0.1126], ["C", 0.1667, 0.6667, 0.1267], ["C", 0.3333, 0.0, 0.1267], ["C", 0.1667, 0.1667, 0.1267], ["C", 0.3333, 0.5, 0.1267], ["C", 0.5, 0.8333, 0.1267], ["C", 0.5, 0.3333, 0.1267], ["C", 0.6667, 0.6667, 0.1267], ["C", 0.8333, 0.0, 0.1267], ["C", 0.6667, 0.1667, 0.1267], ["C", 0.8333, 0.5, 0.1267], ["C", 0.0, 0.8333, 0.1267], ["C", 0.0, 0.3333, 0.1267], ["Si", 0.1667, 0.6667, 0.1689], ["Si", 0.3333, 0.0, 0.1689], ["Si", 0.1667, 0.1667, 0.1689], ["Si", 0.3333, 0.5, 0.1689], ["Si", 0.5, 0.8333, 0.1689], ["Si", 0.5, 0.3333, 0.1689], ["Si", 0.6667, 0.6667, 0.1689], ["Si", 0.8333, 0.0, 0.1689], ["Si", 0.6667, 0.1667, 0.1689], ["Si", 0.8333, 0.5, 0.1689], ["Si", 0.0, 0.8333, 0.1689], ["Si", 0.0, 0.3333, 0.1689], ["C", 1.0, 0.5, 0.1829], ["C", 0.1667, 0.8333, 0.1829], ["C", 0.0, 0.0, 0.1829], ["C", 0.1667, 0.3333, 0.1829], ["C", 0.3333, 0.6667, 0.1829], ["C", 0.3333, 0.1667, 0.1829], ["C", 0.5, 0.5, 0.1829], ["C", 0.6667, 0.8333, 0.1829], ["C", 0.5, 1.0, 0.1829], ["C", 0.6667, 0.3333, 0.1829], ["C", 0.8333, 0.6667, 0.1829], ["C", 0.8333, 0.1667, 0.1829], ["Si", 1.0, 0.5, 0.2252], ["Si", 0.1667, 0.8333, 0.2252], ["Si", 0.0, 0.0, 0.2252], ["Si", 0.1667, 0.3333, 0.2252], ["Si", 0.3333, 0.6667, 0.2252], ["Si", 0.3333, 0.1667, 0.2252], ["Si", 0.5, 0.5, 0.2252], ["Si", 0.6667, 0.8333, 0.2252], ["Si", 0.5, 1.0, 0.2252], ["Si", 0.6667, 0.3333, 0.2252], ["Si", 0.8333, 0.6667, 0.2252], ["Si", 0.8333, 0.1667, 0.2252], ["C", 0.1667, 0.6667, 0.2393], ["C", 0.3333, 0.0, 0.2393], ["C", 0.1667, 0.1667, 0.2393], ["C", 0.3333, 0.5, 0.2393], ["C", 0.5, 0.8333, 0.2393], ["C", 0.5, 0.3333, 0.2393], ["C", 0.6667, 0.6667, 0.2393], ["C", 0.8333, 0.0, 0.2393], ["C", 0.6667, 0.1667, 0.2393], ["C", 0.8333, 0.5, 0.2393], ["C", 0.0, 0.8333, 0.2393], ["C", 0.0, 0.3333, 0.2393], ["H", 0.1667, 0.6667, 0.2633], ["H", 0.3333, 0.0, 0.2633], ["H", 0.1667, 0.1667, 0.2633], ["H", 0.3333, 0.5, 0.2633], ["H", 0.5, 0.8333, 0.2633], ["H", 0.5, 0.3333, 0.2633], ["H", 0.6667, 0.6667, 0.2633], ["H", 0.8333, 0.0, 0.2633], ["H", 0.6667, 0.1667, 0.2633], ["H", 0.8333, 0.5, 0.2633], ["H", 0.0, 0.8333, 0.2633], ["H", 0.0, 0.3333, 0.2633], ["O", 0.9913, 0.0008, 0.9635], ["Y", 0.7767, 0.2759, 0.8739], ["Lu", 0.8099, 0.1386, 0.8153], ["O", 0.0823, 0.6145, 0.7078], ["O", 0.4723, 0.3411, 0.905], ["O", 0.9788, 0.3383, 0.8452], ["Y", 0.5392, 0.2277, 0.8148], ["O", 0.3762, 0.5614, 0.8571], ["Y", 0.9976, 0.3414, 0.9342], ["O", 0.9948, 0.0895, 0.6984], ["O", 0.3684, 0.2325, 0.7099], ["O", 0.2788, 0.993, 0.8233], ["O", 0.4895, 0.2428, 0.7659], ["Y", 0.2538, 0.7947, 0.6775], ["O", 0.7407, 0.9909, 0.7772], ["O", 0.2159, 0.4149, 0.7114], ["O", 0.3157, 0.6643, 0.6477], ["Y", 0.6212, 0.9712, 0.6847], ["N", 0.7629, 0.3002, 0.7942], ["O", 0.8427, 0.1736, 0.9655], ["O", 0.338, 0.6628, 0.9631], ["O", 0.3179, 0.167, 0.9621], ["O", 0.817, 0.6681, 0.9619], ["Y", 0.5252, 0.8371, 0.7577], ["Lu", 0.8136, 0.5007, 0.9335], ["O", 0.9536, 0.8785, 0.7658], ["O", 0.922, 0.2791, 0.7304], ["N", 0.3021, 0.8639, 0.7586], ["O", 0.5691, 0.8218, 0.91], ["O", 0.101, 0.6721, 0.8418], ["Y", 0.0698, 0.7758, 0.7408], ["O", 0.7264, 0.8719, 0.7168], ["Y", 0.864, 0.6916, 0.8639], ["Lu", 0.6315, 0.6806, 0.9376], ["O", 0.662, 0.7157, 0.8461], ["O", 0.5087, 0.0037, 0.9609], ["Y", 0.1154, 0.9582, 0.9327], ["O", 0.8788, 0.1446, 0.9005], ["Lu", 0.9028, 0.5645, 0.6779], ["Y", 0.3854, 0.5672, 0.682], ["O", 0.9971, 0.4623, 0.6505], ["O", 0.4837, 0.496, 0.9621], ["N", 0.0538, 0.7491, 0.6471], ["Y", 0.7249, 0.2882, 0.7463], ["Lu", 0.3877, 0.0643, 0.7357], ["Y", 0.3594, 0.3635, 0.7483], ["Lu", 0.9099, 0.5094, 0.8145], ["O", 0.3365, 0.9951, 0.9112], ["Y", 0.115, 0.485, 0.7463], ["O", 0.0424, 0.8309, 0.8909], ["O", 0.1643, 0.1362, 0.9027], ["O", 0.9604, 0.4845, 0.9004], ["Lu", 0.1195, 0.0351, 0.7999], ["O", 0.6552, 0.348, 0.9645], ["O", 0.6985, 0.3753, 0.6502], ["O", 0.6802, 0.8583, 0.9649], ["O", 0.7019, 0.2349, 0.9186], ["Lu", 0.3507, 0.8139, 0.9324], ["O", 0.7195, 0.6068, 0.9028], ["O", 0.9773, 0.4976, 0.9635], ["O", 0.3644, 0.1835, 0.6491], ["O", 0.88, 0.6929, 0.8149], ["O", 0.0228, 0.0004, 0.6461], ["Lu", 0.5276, 0.8184, 0.8612], ["O", 0.819, 0.1429, 0.6526], ["Lu", 0.1948, 0.113, 0.6804], ["O", 0.7312, 0.4446, 0.7127], ["O", 0.3139, 0.7606, 0.884], ["Lu", 0.8616, 0.879, 0.678], ["Lu", 0.044, 0.1785, 0.8712], ["O", 0.1586, 0.3361, 0.9644], ["Lu", 0.7073, 0.0296, 0.9327], ["N", 0.593, 0.6662, 0.7732], ["Lu", 0.1588, 0.5377, 0.8704], ["Lu", 0.7785, 0.8112, 0.8039], ["Lu", 0.2387, 0.9016, 0.8695], ["Lu", 0.7062, 0.6642, 0.7341], ["O", 0.1561, 0.17, 0.7625], ["O", 0.2693, 0.4793, 0.7754], ["O", 0.0463, 0.6089, 0.7755], ["Y", 0.0101, 0.2989, 0.6819], ["O", 0.8936, 0.7357, 0.7039], ["O", 0.206, 0.9423, 0.7039], ["O", 0.4296, 0.7748, 0.7038], ["O", 0.1819, 0.8294, 0.9619], ["O", 0.1824, 0.3252, 0.6508], ["Lu", 0.2481, 0.7879, 0.8034], ["Lu", 0.427, 0.5609, 0.8094], ["O", 0.4465, 0.369, 0.8245], ["O", 0.5061, 0.5011, 0.6499], ["Lu", 0.5431, 0.3674, 0.6816], ["O", 0.7222, 0.4355, 0.8511], ["N", 0.6301, 0.0684, 0.8462], ["Y", 0.9275, 0.0647, 0.7454], ["O", 0.1708, 0.3888, 0.9012], ["O", 0.585, 0.0767, 0.7236], ["O", 0.4712, 0.9731, 0.6516], ["Lu", 0.2937, 0.327, 0.93], ["O", 0.6716, 0.8295, 0.6511], ["Lu", 0.5325, 0.4757, 0.8667], ["O", 0.4316, 0.7705, 0.8101], ["O", 0.521, 0.5225, 0.7113], ["N", 0.9612, 0.0395, 0.8278], ["Lu", 0.4949, 0.1878, 0.9328]]}, "definitions": "The barrier for holes is the channel's valence edge less the insulator's, and that for electrons is the insulator's conduction edge less the channel's. By our own rule, the glass's valence edge passes over one filled level for every 20 anions, which in oxides usually puts it 0.2 to 0.7 eV under the highest, and with nitrogen can put it further. Its conduction edge passes over up to as many empty levels that are spread over fewer than ten atoms.", "run_times": ["r²SCAN and HSE06 on the channel's crystal (8 atoms): 8 s on 16 vCPUs (Intel Xeon).", "melt, quench and vibrations of the glass with PET-MAD, 6 runs (97 atoms): 1,610 to 1,893 s each on 4 vCPUs (AMD EPYC).", "r²SCAN relaxation of the glass in the DFT code, 6 runs (97 atoms): 231 to 639 s each on 16 vCPUs (AMD EPYC, Intel Xeon).", "levels of the glass in the DFT code, once with HSE06 and twice with dielectric-dependent PBE0, 6 runs (97 atoms): 412 to 849 s each on 16 vCPUs (AMD EPYC, Intel Xeon).", "melt and quench of the insulator on the channel with PET-MAD, 10 runs (272 atoms): 753 to 1,747 s each on 16 vCPUs (AMD EPYC, Intel Xeon).", "r²SCAN relaxation of the stack in the DFT code, 10 runs (368 atoms): 267 to 894 s each on 16 vCPUs (AMD EPYC, Intel Xeon)."]}